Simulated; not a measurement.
{"formula": "CoPdO2", "space_group": "R-3m", "property": "the elastic constants, and the bulk, shear and Young's moduli", "method": {"name": "small strains, starting from the crystal as relaxed in LDA", "program": "our DFT code", "run_in": "LDA", "as_run": ["Our DFT code strained the relaxed crystal, in LDA."], "by_quantity": ["bulk modulus: LDA, Hill's mean"], "in_general": "The cell is strained slightly along each independent direction, its atoms are relaxed, and the elastic constants are read from the stresses, in the ground state's own method and magnetic order. The moduli are Hill's means for a dense polycrystal at 0 K. They say how a perfect crystal gives at first, and nothing of when it yields or breaks. Our DFT code, VASP or ABINIT gives the forces and stresses, and our own scripts fit the constants to them. Outside our DFT code they also relax the atoms, and they correct VASP's stress for its cutoff."}, "notes": ["Our DFT code strained the relaxed crystal, in LDA."], "values": {"bulk_modulus_in_GPa": 257, "shear_modulus_in_GPa": 98, "Young's_modulus_in_GPa": 260}, "structure": {"cell": {"a": 2.784, "c": 17.456}, "sites": [["Co", "3a", 0, 0, 0], ["Pd", "3b", 0, 0, 0.5], ["O", "6c", 0, 0, 0.3875]], "relaxed_in": "LDA", "starting_structure": "a calculated one from the Materials Project"}, "notes_on_the_results": {"notes": ["Elastic constants in GPa (atoms relaxed under strains of about 2%, x along a and y in the plane of a and b): C₁₁ = 369, C₁₂ = 156, C₁₃ = 177, C₃₃ = 631, C₄₄ = 66.3, C₁₄ = −7.2.", "A polycrystal, by Hill's mean: bulk modulus 257 GPa, shear modulus 97.8 GPa, Young's modulus 260 GPa, Poisson's ratio 0.33."]}, "run_times": {"this_calculation": ["Our DFT code, LDA relaxation in a fixed cell for the elastic constants, 4 runs (4 atoms, 26×26×26 k-mesh): from 44 s (3 steps) to 2.1 min (5 steps) on 16 vCPUs, summing to 5.4 min."]}}